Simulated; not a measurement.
{"formula": "Cs3Bi2I3Cl6", "space_group": "P-3m1", "property": "orbital make-up of the electronic states", "method": {"name": "r²SCAN+rVV10, with Löwdin's projections of the states", "program": "our DFT code", "known_error": "In our tests on 61 crystals, our DFT code and VASP agreed within 0.05 eV on a centre and 1 point on a share nine times in ten, but another choice of orbitals often changes a share by 10 to 60% of itself, and typically moves a centre by 0.1 eV, or by 0.3 for an early metal's d and 0.7 for a metal's p."}, "notes": ["Our DFT code projects the states on free atoms' orbitals, made orthogonal by Löwdin's method, and our own script averages over energy, so counts and shares are approximate.", "A shell's centre is the mean energy of the middle 80% of its filled states, over all its element's atoms, and its marks are the means around their 10% and 90% points. Its count includes its share of the bonds, so a formally empty shell has one too.", "Energies are from the valence-band top, and states are counted down to −17 eV. A shell may have gaps between its marks, so its centre is a mean and needn't be a level. Weight in a distant band can pull a mark far out, and the centre too.", "The shares of the highest filled and the lowest empty state are means over any states that are degenerate with them. Those within 0.3 eV can differ, since a flatter band nearby can outweigh that state.", "The rest of the states lies in shells that aren't named, such as most elements' outer s, or in no orbital, as between the atoms. Most metals' empty p shells aren't projected on, so their neighbours' counts and shares take in part of that weight.", "The empty d shell of Cs isn't projected on, so the other atoms' shares take in part of that weight.", "These states are calculated without spin–orbit coupling, which would split Bi 6p, Cs 5p and I 5p.", "The remaining notes are on the crystal's structure and ground state.", "Without spin–orbit coupling, the gap in r²SCAN+rVV10 of a compound of Pb, Bi or Po can be far wider than the real one, as it is in PbTe and Bi₂Te₃.", "With spin–orbit coupling a gap in r²SCAN+rVV10 is usually too narrow, so it needn't be nearer the real one than the gap without."], "values": {"filled_shells": {"Cs 5p": {"electrons_per_atom": 6.0, "centre_eV": -7.26, "lower_mark_eV": -7.4, "upper_mark_eV": -7.2}, "Bi 6s": {"electrons_per_atom": 2.0, "centre_eV": -9.51, "lower_mark_eV": -14.0, "upper_mark_eV": -2.2}, "Bi 6p": {"electrons_per_atom": 2.0, "centre_eV": null, "lower_mark_eV": null, "upper_mark_eV": -2.6}, "I 5p": {"electrons_per_atom": 5.5, "centre_eV": -1.12, "lower_mark_eV": -3.0, "upper_mark_eV": -0.2}, "Cl 3p": {"electrons_per_atom": 5.5, "centre_eV": -2.05, "lower_mark_eV": -3.5, "upper_mark_eV": -1.2}}, "shares_within_0.3_eV_of_the_valence_band_top_percent": {"I 5p": 81, "Cl 3p": 13, "Bi 6s": 5, "the rest": 1}, "shares_within_0.3_eV_of_the_conduction_band_bottom_percent": {"Bi 6p": 64, "Cl 3p": 22, "I 5p": 1, "Bi 6s": 1, "the rest": 12}, "shares_of_the_highest_filled_state_percent": {"I 5p": 98, "Cl 3p": 1, "the rest": 1}, "shares_of_the_lowest_empty_state_percent": {"Bi 6p": 61, "Cl 3p": 21, "Bi 6s": 1, "the rest": 17}}, "structure": {"cell": {"a": 8.09, "c": 9.84}, "sites": [["Cs", "1a", 0, 0, 0], ["Cs", "2d", "1/3", "2/3", 0.3472], ["Bi", "2d", "1/3", "2/3", 0.7839], ["I", "3e", 0.5, 0, 0], ["Cl", "6i", 0.1766, 0.8234, 0.6454]], "relaxed_in": "r²SCAN+rVV10", "starting_structure": "a calculated one, made by putting other elements into a structure from the Materials Project or the Crystallography Open Database and relaxing it with the learned potential PET-OMat"}, "ground_state": {"method": "r²SCAN+rVV10", "program": "our DFT code", "energy_above_hull_meV_per_atom": 63, "magnetic_order": "none"}, "notes_on_the_results": {"notes": ["Part of Bi 6p lies far down, among the s bands, which pull its lower mark down to −13.4 eV, and can pull its centre too, which comes out at −4.56 eV, so neither is given as a value.", "The highest energy at which Cs 5p holds most of the states is −7.15 eV, and the next band begins 3.05 eV above that.", "The remaining notes are on the crystal's structure and ground state.", "The crystal's relaxation began in space group P321 with 14 atoms in the primitive cell, and ended within 0.03 Å of the higher symmetry of space group P-3m1."]}, "run_times": {"this_property": ["Our DFT code, r²SCAN+rVV10 single point with density of states (14 atoms, 48 k-points, 384-point k-mesh for the density of states): 77 s on 16 vCPUs (Intel Xeon)."]}}